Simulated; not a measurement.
{"formula": "Ba2WO3F4", "space_group": "Cc", "property": "point defect", "of": {"defect": "O on F's site", "site": ["F", "4a", 0.1886, 0.0834, 0.893]}, "method": {"name": "HSE06 supercell at one k-point, with the atoms held where r²SCAN left them after a search in PBEsol, and corrected for its size", "program": "VASP 6.6.1, with our DFT code for the band gap and the permittivities, and pydefect 0.10.1 for the correction"}, "notes": ["Only the nearest neighbours are listed, so longer bonds may be left out.", "The remaining notes are on the crystal's structure and ground state.", "In a wide-gap oxide of Ti, V, Nb, Ta, Mo or W, the gap in r²SCAN is typically 0 to 15% below the measured edge of absorption, by our tests.", "With spin–orbit coupling a gap in r²SCAN is usually too narrow, so it needn't be nearer the real one than the gap without."], "caution": "Some of these results are doubtful; see the notes after them.", "values": {"host_band_gap_eV": 5.29, "stable_charges": [2, 1, 0, -1], "transition_levels": [{"charges": "+2/+1", "above_valence_band_eV": 0.8, "below_conduction_band_eV": 4.49}, {"charges": "+1/0", "above_valence_band_eV": 1.98, "below_conduction_band_eV": 3.31}, {"charges": "0/-1", "above_valence_band_eV": 2.09, "below_conduction_band_eV": 3.2}]}, "structure": {"cell": {"a": 11.481, "b": 9.438, "c": 7.186, "beta": 126.06}, "sites": [["Ba", "4a", 0, 0.1181, 0], ["Ba", "4a", 0.2076, 0.3246, 0.6716], ["W", "4a", 0.3827, 0.031, 0.5483], ["O", "4a", 0.0583, 0.4077, 0.1783], ["O", "4a", 0.2833, 0.1835, 0.3929], ["O", "4a", 0.3674, 0.0607, 0.7919], ["F", "4a", 0.0022, 0.1507, 0.3785], ["F", "4a", 0.1886, 0.0834, 0.893], ["F", "4a", 0.32, 0.4628, 0.0567], ["F", "4a", 0.4619, 0.1664, 0.1905]], "relaxed_in": "r²SCAN", "starting_structure": "a calculated one from the Materials Project"}, "ground_state": {"method": "r²SCAN", "program": "our DFT code", "energy_above_hull_meV_per_atom": 0, "magnetic_order": "none"}, "notes_on_the_results": {"notes": ["Charges from +3 to −1 were calculated, in a supercell of 80 atoms whose images lie 11.5 Å apart. There, at one mean-value k-point, away from Γ, VASP relaxed 17 defect structures with PBEsol, and then, with r²SCAN, the best at each charge that the defect held. A relaxation stops, often at its first step in the second functional, once it is predicted to gain under 4 meV more in the first or 8 meV in the second, and that gain is counted. One that runs out of steps may have up to 50 meV left. The size correction (after Kumagai and Oba) uses a static permittivity of 10.4 to 19.5 by axis. Of three sites it is on the one that is lowest at a charge of −1, by 0.03 and 1.86 eV in PBEsol. Its other charges were started only there, and on another site its levels may differ. Of the four sites that F has, only three were calculated.", "VASP then ran HSE06 on four of the defect's structures and on the perfect cell, with the atoms held. Those are the states that were stable in r²SCAN or might become so, and the hybrid hasn't tested any other charge. The valence-band top is the perfect cell's highest level, moved by r²SCAN's step from its k-point to the true top, and the gap of 5.3 eV is HSE06's by our DFT code. These values leave out spin–orbit coupling, which narrows the ground state's gap by 0.11 eV.", "As the Fermi level rises through the gap, the defect's charge goes from +2 to +1, then 0, then −1. (+2/+1) lies 0.80 eV above the valence-band top and 4.49 eV below the conduction-band bottom. (+1/0) lies 1.98 eV above the valence-band top and 3.31 eV below the conduction-band bottom. (0/−1) lies 2.09 eV above the valence-band top and 3.20 eV below the conduction-band bottom.", "Counting from the valence-band top, the study from r²SCAN's energies, in the same gap, has (+2/+1) at 0.88 eV; (+1/0) at 1.78 eV; (0/−1) at 2.08 eV.", "At a charge of −1, it has 1 W at 1.86 Å, 1 O at 2.56 Å and 3 Ba at 2.74 to 3.01 Å, where F had 1 W at 2.11 Å, 1 O at 2.56 Å and 3 Ba at 2.71 to 3.01 Å. At a charge of 0, with one unpaired electron and 78% of the atoms' spin on one O, it has 1 W at 2.05 Å, 1 O at 2.30 Å and 3 Ba at 2.84 to 2.99 Å, where F had 1 W at 2.11 Å, 1 O at 2.56 Å and 3 Ba at 2.71 to 3.01 Å. At a charge of +1, it has 1 O at 1.48 Å, 1 W at 2.06 Å and 2 Ba at 2.74 to 2.90 Å, where F had 1 W at 2.11 Å, 1 O at 2.56 Å and 3 Ba at 2.71 to 3.01 Å (of which 1 Ba is now 3.75 Å away), and lies 1.0 Å off the site. At a charge of +2, with one unpaired electron and 87% of the atoms' spin on two O, it has 1 O at 1.36 Å, 1 W at 2.18 Å and 2 Ba at 2.82 to 3.06 Å, where F had 1 W at 2.11 Å, 1 O at 2.56 Å and 3 Ba at 2.71 to 3.01 Å (of which 1 Ba is now 3.91 Å away), and lies 1.2 Å off the site.", "At a charge of +2, HSE06 leaves a force of 1.8 eV/Å, net of any in the perfect cell, on an atom, so that state might gain up to some tenths of an eV by relaxing.", "The charge 0 is stable by only 0.05 eV, which is within this method's error, so it may not be stable at all. In the study in r²SCAN, the last hole at a charge of +2 is bound hardly more deeply, if at all, than one that traps itself in the perfect crystal, which gains 1.47 eV with its self-interaction avoided. So it may belong or pass to the host, and that charge may not be stable. In such a compound of W, HSE06's gap may be too wide as well as too narrow, and the levels' depths err with it."], "on_the_method": {"known_error": "This sort of defect wasn't checked systematically, but donors' levels deeper than 0.1 eV were 0.3 eV from measured ones on average, and anion vacancies' 0.5 eV."}}, "run_times": {"this_property": ["Our DFT code, r²SCAN single point (20 atoms, 32 k-points): 19 s on 4 vCPUs (Intel Xeon).", "Our DFT code, HSE06 single point with band energies (20 atoms, 18 k-points, bands at 2 k-points): 53 s on 16 vCPUs (AMD EPYC).", "Our DFT code, r²SCAN single point with band energies (20 atoms, 60 k-points, bands at 4 k-points): 28 s on 4 vCPUs (Intel Xeon).", "Our DFT code, r²SCAN DFPT Γ-point phonons, permittivity and Born charges with their ground state (20 atoms, 32 k-points, further k-points of its own for the field's response): 57 s on 16 vCPUs (AMD EPYC).", "pydefect, finite-size charge corrections, 21 runs: 1 to 3 s each on 4 vCPUs, summing to 42 s.", "Its runs, timed or not, include those on the perfect crystal, and the semilocal search for the defect's structures."]}}